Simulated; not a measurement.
{"formula": "AlSb", "crystal": "AlSb", "space_group": "F-43m", "property": "how much a point defect lowers the lattice thermal conductivity", "of": {"defect": "Y on Al's site", "site": "4a (0, 0, 0)", "charge": 0, "unpaired_electrons": 0, "masses_amu": {"Y": 88.9, "Al": 27.0}, "1e20_per_cm3_as_percent_of_the_atoms": 0.3}, "method": {"programs": "VASP 6.6.1, with our own scripts for the relaxations and force constants", "steps": ["The defect's spin and starting structure were taken from a separate search of ours in VASP, among several structures.", "The aim was to relax it in r²SCAN in supercells of 64 and 216 sites, and in HSE06 and PBEsol in 64, and to take its force constants from moving the nearby atoms by ±0.02 Å, for its scattering of phonons. The runs have a cutoff of 420 eV and one k-point, away from Γ, but for r²SCAN's relaxation in the small supercell, which has 4 symmetric ones."], "sites_in_the_supercells": {"small": 64, "large": 216}}, "no_result": "Its force constants in r²SCAN, in the small supercell, leave one distortion unstable, but relaxing along that gained under 1 meV. So either its well is too flat for these force constants to resolve, or the single k-point has softened it, and no harmonic scattering rates can be given.", "structure": {"host": {"cell_in_Å": {"r²SCAN": {"a": 6.184}, "HSE06": {"a": 6.154}, "PBEsol": {"a": 6.169}}, "sites_in_r²SCAN": [["Al", "4a", 0.0, 0.0, 0.0], ["Sb", "4c", 0.25, 0.25, 0.25]], "starting_structure": "a measured one from the Crystallography Open Database"}}, "run_times": ["r²SCAN relaxation in VASP, 2 runs (64 atoms): 529 to 1,175 s each on 32 vCPUs (Intel Xeon).", "r²SCAN relaxation in VASP, 2 runs (64 atoms): 60 to 93 s each on 16 vCPUs (AMD EPYC, Intel Xeon).", "r²SCAN force constants in VASP, 3 runs (64 atoms): 1,010 to 2,081 s each on 16 vCPUs (AMD EPYC).", "the change in the force constants, and the supercell's stability, 2 runs: 2 s each on 4 vCPUs (AMD EPYC)."]}